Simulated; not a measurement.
{"formula": "Nb3Al3C", "space_group": "Fd-3m", "property": "Bader charges", "method": {"name": "r²SCAN, with Bader's analysis of the density", "program": "our DFT code", "known_error": "In our tests on over 100 crystals, our DFT code's and VASP's mean charges of an element differed by 0.01 e in the median, and by about 0.3 e at most, in perchlorates, where our DFT code's match a calculation with all the electrons."}, "notes": ["Sites are numbered by element in the order of the structure's list, and are given only where an element's atoms differ by 0.05 e or more.", "A Bader charge is not an oxidation state: in a salt it's usually smaller, and in an alloy it also counts how the atoms share the space.", "Our own script averages the atoms' charges, and gives any maximum of the density on a bond between two like atoms of a non-metal or metalloid to those atoms.", "Electrons between the atoms, as in an electride, count as an atom's unless the density has a maximum there."], "values": {"mean_charges_e": {"Nb": 0.86, "Al": -0.25, "C": -1.85}, "charges_of_unlike_sites_e": {"Al1": -0.04, "Al2": -0.35}, "mean_basin_volumes_Å3": {"Nb": 15.4, "Al": 15.0, "C": 11.5}}, "structure": {"origin_choice": 2, "cell": {"a": 11.798}, "sites": [["Nb", "48f", 0.4347, 0.125, 0.125], ["Al", "16c", 0, 0, 0], ["Al", "32e", 0.2124, 0.2124, 0.2124], ["C", "16d", 0.5, 0.5, 0.5]], "relaxed_in": "r²SCAN", "starting_structure": "a calculated one from the Alexandria database"}, "ground_state": {"method": "r²SCAN", "program": "our DFT code", "energy_above_hull_meV_per_atom": 36, "magnetic_order": "none"}, "run_times": {"this_property": ["Our DFT code, r²SCAN single point with Bader charges (28 atoms, 6×6×6 k-mesh): 81 s on 4 vCPUs (AMD EPYC)."]}}